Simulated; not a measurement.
{"formula": "Sn4SeS3", "space_group": "Pm", "property": "lattice thermal conductivity", "of": {"temperature_K": 300}, "method": {"name": "the phonons' Boltzmann equation with three-phonon, four-phonon and isotope scattering, and wave-like tunnelling between branches, on forces from r²SCAN+rVV10", "program": "The DFT code, phono3py 4.13 and FourPhonon 1.3, with our own scripts for the force constants", "known_error": "In our test of r²SCAN+rVV10 near 300 K on 14 crystals of layers or chains, and none of molecules, it was typically a factor of 1.4 from the measured value, and mostly too high."}, "notes": ["Se and S are ordered here on sites with like surroundings, over which a real sample may mix them at random. The conductivity is the ordered model's. Scattering by disorder is left out, so the disordered alloy's may be several times lower, above all where it mixes unlike masses.", "The conductivity is a mean over directions, for the perfect lattice as it is at 0 K, whether or not that survives to this temperature.", "The force constants were fitted to the forces in 178 randomly displaced supercells, with Born charges found by perturbation theory with r²SCAN.", "Across weak bonds the value is the least sure: in three layered crystals, other random supercells moved it by 11 to 24%, and the ratio of the best direction to the worst by up to 37%.", "The strongest bonds set the cubic forces' share, which says little of a loosely held atom.", "The carriers' medians are weighted by the heat that each mode carries, and that of the free path needn't be the product of the other two. These medians follow whichever modes still carry the heat, so more scattering can raise them.", "The carriers' speed along a direction is only its part that way, and the figures that name no direction are of the mean.", "Branches are counted from the lowest at each wavevector.", "The phonons' mesh has 1,275 wavevectors, and a listed mode's share of the heat is that of all its equivalent wavevectors together. The modes nearest Γ also stand for the longer waves that the mesh misses, so their shares, and those of the lowest frequencies, depend on the mesh.", "Tunnelling between branches is in the conductivity, and is left out of the shares of the heat and of the medians.", "An element's sites are numbered in the order in which the structure lists them.", "Wavevectors q are in the reciprocal axes of the conventional cell.", "The values leave out spin–orbit coupling."], "caution": "The crystal's structure or ground state is in some doubt; see the notes after the results.", "values": {"conductivity_W_per_m_K": 1.9, "conductivity_by_axis_W_per_m_K": {"a": 1.5, "b": 3.4, "c": 0.98}, "isotopically_pure_conductivity_W_per_m_K": 2.0, "conductivity_in_100_nm_grains_W_per_m_K": 1.5, "conductivity_by_axis_within_one_100_nm_grain_W_per_m_K": {"a": 1.1, "b": 2.6, "c": 0.69}, "frequency_below_which_heat_is_carried_in_100_nm_grains_cm-1": {"50%": 49, "90%": 111}, "percent_of_heat_by_the_lowest_three_branches_in_100_nm_grains": 47, "lattice_thermal_diffusivity_mm2_per_s": 1.2, "isochoric_heat_capacity_MJ_per_m3_K": 1.57, "heat_carriers": {"median_free_path_nm": 17, "median_speed_km_per_s": 1.6, "median_lifetime_ps": 9.5, "percent_of_heat_capacity_that_carries_half_the_heat": 1.6}, "heat_carriers_along_the_best_direction": {"median_speed_km_per_s": 1.3, "median_lifetime_ps": 7.8, "percent_of_heat_capacity_that_carries_half_the_heat": 1.8}, "heat_carriers_along_the_worst_direction": {"median_speed_km_per_s": 1.3, "median_lifetime_ps": 19, "percent_of_heat_capacity_that_carries_half_the_heat": 0.21}, "frequency_below_which_heat_is_carried_cm-1": {"50%": 38, "90%": 98}, "percent_of_heat_by_frequency_cm-1": {"0 to 20": 23, "20 to 40": 29, "40 to 60": 18, "60 to 80": 14, "80 to 100": 6, "100 to 120": 2, "120 to 140": 0, "140 to 160": 1, "160 to 180": 1, "180 to 200": 2, "over 200": 3}, "percent_of_heat_by_branch": {"1": 20, "2": 19, "3": 19, "4": 4, "5": 7, "6": 6, "7 to 24": 24}, "modes_that_carry_the_most_heat": [{"branch": 3, "at": "q = (0, 1/17, 0)", "equivalent_wavevectors": 2, "frequency_cm-1": 19, "speed_km_per_s": 3.8, "lifetime_ps": 83, "percent_of_heat": 3.6}, {"branch": 3, "at": "q = (1/15, 1/17, 0)", "equivalent_wavevectors": 4, "frequency_cm-1": 27, "speed_km_per_s": 3.8, "lifetime_ps": 30, "percent_of_heat": 2.3}, {"branch": 3, "at": "q = (1/15, 0, 0)", "equivalent_wavevectors": 2, "frequency_cm-1": 14, "speed_km_per_s": 2.7, "lifetime_ps": 95, "percent_of_heat": 2.0}, {"branch": 2, "at": "q = (0, 1/17, 0)", "equivalent_wavevectors": 2, "frequency_cm-1": 12, "speed_km_per_s": 2.5, "lifetime_ps": 100, "percent_of_heat": 2.0}, {"branch": 2, "at": "q = (1/15, 0, 0)", "equivalent_wavevectors": 2, "frequency_cm-1": 13, "speed_km_per_s": 2.5, "lifetime_ps": 78, "percent_of_heat": 1.4}, {"branch": 3, "at": "q = (0, 0, 1/5)", "equivalent_wavevectors": 2, "frequency_cm-1": 19, "speed_km_per_s": 3.0, "lifetime_ps": 36, "percent_of_heat": 1.3}, {"branch": 2, "at": "q = (0, 1/17, 1/5)", "equivalent_wavevectors": 4, "frequency_cm-1": 17, "speed_km_per_s": 2.1, "lifetime_ps": 50, "percent_of_heat": 1.3}, {"branch": 3, "at": "q = (0, 1/17, 1/5)", "equivalent_wavevectors": 4, "frequency_cm-1": 26, "speed_km_per_s": 3.3, "lifetime_ps": 20, "percent_of_heat": 1.3}], "heat_capacity_weighted_anharmonic_linewidth_percent_of_frequency": 2.2, "cubic_forces_at_classical_thermal_displacements_percent_of_harmonic": 22, "four_phonon_percent_of_heat_carrying_phonons_scattering": 11, "tunnelling_percent_of_conductivity": 5}, "structure": {"cell": {"a": 4.498, "b": 3.996, "c": 11.243, "beta": 90.02}, "sites": [["Sn", "1a", 0, 0, 0], ["Sn", "1a", 0.2268, 0, 0.5114], ["Sn", "1b", 0.4645, 0.5, 0.2675], ["Sn", "1b", 0.7296, 0.5, 0.7713], ["Se", "1a", 0.8785, 0, 0.2418], ["S", "1a", 0.3499, 0, 0.7413], ["S", "1b", 0.3758, 0.5, 0.0357], ["S", "1b", 0.8476, 0.5, 0.543]], "relaxed_in": "r²SCAN+rVV10", "starting_structure": "a calculated one from the Open Quantum Materials Database"}, "ground_state": {"method": "r²SCAN+rVV10", "program": "dft", "energy_above_hull_meV_per_atom": 4, "magnetic_order": "none"}, "notes_on_the_results": {"notes": ["The conductivity would be 13% higher without four-phonon scattering, and 3% lower in the relaxation-time approximation.", "Our own correction for the longest sound waves, which phono3py's mesh samples poorly, gives 10% of the conductivity.", "The grains' walls are taken to scatter every phonon. The conductivity in grains includes 0.10 W/(m K) of tunnelling, which was calculated again with the walls' scattering added to the modes' widths. The values by axis within one grain include tunnelling.", "Tunnelling isn't calculated again for the mean values without four-phonon scattering and with one isotope of each element, but is held at 0.10 W/(m K).", "By the fitted force constants, the lowest optical mode at Γ is 39 cm⁻¹, moving the atoms mostly along a, with 81% of its kinetic energy on Sn (25% on Sn2 and 21% on Sn3) and 11% on S; and the lowest mode of the waves that double the cell, at q = (0, 0, 1/2), is 26 cm⁻¹, moving the atoms mostly along a, with 74% of its kinetic energy on Sn (33% on Sn1 and 29% on Sn3), 16% on Se and 10% on S. Under 40 cm⁻¹ the fit can be off by tens of cm⁻¹, and can hide a weak instability. A mode can be low because its atoms are heavy, so these shares needn't show which atom is held most loosely.", "A separate calculation of its harmonic spectrum, by frozen waves, found no imaginary mode at its own wavevectors.", "The remaining notes are on the crystal's structure and ground state.", "At its size, the gap in r²SCAN+rVV10 is typically 20 to 40% too narrow, by our tests, and can be under half the real one."]}, "run_times": {"this_property": ["Drawing of randomly displaced supercells: 1 s on 4 vCPUs (Intel Xeon).", "r²SCAN+rVV10 single point, 144 runs: from 5 s (32 atoms, 2×2×2 k-mesh) to 20 s (40 atoms, 18 k-points) on 16 vCPUs (AMD EPYC), summing to 25 min.", "r²SCAN+rVV10 single point, 38 runs (24 atoms, 12 k-points): 12 to 22 s each on 4 vCPUs (AMD EPYC), summing to 11 min.", "r²SCAN DFPT permittivity and Born charges with their ground state (8 atoms, 100 k-points, 440-point k-mesh for the density and further k-points of its own for the field's response): 1.9 min on 16 vCPUs (AMD EPYC).", "phono3py and FourPhonon, phonon Boltzmann transport with three-phonon scattering and randomly sampled four-phonon processes, after a fit of force constants to given forces (8 atoms, 1,275 three-phonon q-points): 7.6 min on 16 vCPUs (AMD EPYC).", "Together these used 9.8 vCPU-hours."]}}